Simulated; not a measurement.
{"formula": "RbYSnS3", "space_group": "Pnma", "property": "relaxed structure and formation energy", "method": {"name": "r²SCAN+rVV10", "program": "dft"}, "notes": ["A learned potential took the relaxation's first steps, and DFT finished it. No distortion of lower symmetry was looked for, except any that an order of spins or orbitals brings, so the crystal may be unstable against one.", "The values with spin–orbit coupling rest on a further run, with no atom moved. All the others leave it out.", "The hull is built from a list of measured and predicted phases of these elements, in the same method. Most of those were relaxed by a learned potential and then loosely by DFT, which in a few left the potential's cell as it was.", "In our tests the cohesive energies of 22 transition metals missed by 0.4 eV per atom on average, and a compound carries its elements' errors in proportion.", "A label such as S1 counts that element's sites, in the structure's order.", "Our list of phases has no other structure of this formula, so none was compared.", "The gap in r²SCAN+rVV10 is typically 20 to 30% too narrow, by our tests."], "structure": {"cell": {"a": 15.194, "b": 4.008, "c": 11.694}, "sites": [["Rb", "4c", 0.2322, 0.25, 0.0965], ["Y", "4c", 0.4953, 0.25, 0.1434], ["Sn", "4c", 0.0446, 0.25, 0.9091], ["S", "4c", 0.0984, 0.25, 0.5426], ["S", "4c", 0.3692, 0.25, 0.3192], ["S", "4c", 0.4201, 0.25, 0.732]], "relaxed_in": "r²SCAN+rVV10", "before_relaxation": {"source": "a calculated one from the Open Quantum Materials Database", "space_group": "Pnma", "cell": {"a": 15.359, "b": 4.045, "c": 11.926}, "sites": [["Rb", "4c", 0.234, 0.25, 0.0965], ["Y", "4c", 0.498, 0.25, 0.1422], ["Sn", "4c", 0.0419, 0.25, 0.9046], ["S", "4c", 0.0963, 0.25, 0.5446], ["S", "4c", 0.3732, 0.25, 0.3148], ["S", "4c", 0.4172, 0.25, 0.7346]]}}, "values": {"formation_energy_eV_per_atom": -1.589, "energy_above_hull_meV_per_atom": 40, "cohesive_energy_eV_per_atom": 4.57, "band_gap_eV": 1.44, "gap_is_direct": false, "least_direct_gap_eV": 1.47, "density_g_per_cm3": 3.63, "volume_Å3_per_atom": 29.67, "magnetic_order": "none", "formation_energy_with_spin_orbit_eV_per_atom": -1.586, "band_gap_with_spin_orbit_eV": 1.43, "least_direct_gap_with_spin_orbit_eV": 1.45, "dimensions_of_bonding": 3, "is_polar": false, "nearest_neighbours_Å": {"Sn–S": 2.51, "Y–S": 2.68, "Rb–S": 3.32}, "neighbours": {"Rb": "7 S (5 at 3.32 to 3.45 and 2 at 4.11 Å), 1 Sn at 3.60 Å, 2 Rb at 4.01 Å and 1 Y at 4.04 Å", "Y": "6 S at 2.68 to 2.81 Å [YS₆ octahedron, angles 86 to 99°]", "Sn": "3 S (1 at 2.51 and 2 at 2.61 Å) and 2 Sn at 3.22 Å [SnS₃, with angles of 97 and 100°]", "S1": "3 Y (1 at 2.68 and 2 at 2.73 Å) and 2 Rb at 3.32 Å", "S2": "2 Sn at 2.61 Å, 1 Y at 2.81 Å and 3 Rb (1 at 3.33 and 2 at 4.11 Å)", "S3": "1 Sn at 2.51 Å, 2 Y at 2.79 Å and 2 Rb at 3.45 Å"}, "shortest_distances_of_other_pairs_Å": {"Y–Sn": 3.75, "Y–Y": 3.91}, "lowest_mixture_of_other_formulas": [{"formula": "RbYS2", "space_group": "R-3m", "share_of_atoms": 0.667, "formation_energy_eV_per_atom": -2.182, "structure_is_from": "the Materials Project"}, {"formula": "SnS", "space_group": "Pnma", "share_of_atoms": 0.333, "formation_energy_eV_per_atom": -0.522, "structure_is_from": "the Materials Project"}], "energy_above_that_mixture_meV_per_atom": 40}, "notes_on_the_results": {"notes": ["Through its 6 S, Y shares edges with 4 Y and 2 Sn. Through its 3 S, Sn shares edges with 2 Y, and corners with 2 Sn (Sn–S–Sn 100°). That count leaves out Rb.", "The formation energy is relative to bcc Rb, hcp Y (ferromagnetic in r²SCAN+rVV10, unlike the real metal; the moments lower that metal by about 40 meV per Y atom), grey Sn and orthorhombic S₈.", "No moments survive from a start with parallel spins.", "The band gap is indirect, from a point near k = (0, 0.1, 0) to Γ. At their nearest, the two edges' k-points lie 0.15 Å⁻¹ apart. The least direct gap lies at Γ. Here k is in the reciprocal axes of the conventional cell."], "on_the_method": {"known_error": "On compounds with a large volume per atom in our tests, it missed measured formation enthalpies by 0.06 eV per atom and volumes by 1.7% on average. Its competing phases and elements may have used any of our builds. Put on one zero, their energies agreed within 0.13 meV per atom in nine of ten, but about one magnetic run in fifty ended in another state."}}, "run_times": {"relaxation_and_ground_state": ["The learned potential PET-MAD, first guess at the structure, which DFT may not use (24 atoms): 12 s on 4 vCPUs (AMD EPYC).", "r²SCAN+rVV10 single point, 2 runs (24 atoms): 17 s (8 k-points) and 65 s (12 k-points, spin-polarised) on 4 vCPUs (Intel Xeon).", "r²SCAN+rVV10 single point (24 atoms, 60 k-points): 15 s on 16 vCPUs (Intel Xeon).", "r²SCAN+rVV10 relaxation (24 atoms, 12 k-points, 7 steps): 22 s on 16 vCPUs (Intel Xeon).", "r²SCAN+rVV10 single point with band energies, 3 runs (24 atoms, 12 k-points): from 11 s (bands at 7 k-points) to 41 s (bands at 45 k-points) on 16 vCPUs (Intel Xeon), summing to 63 s.", "r²SCAN+rVV10 single point with band energies (24 atoms, 12 k-points, bands at 4 k-points): 24 s on 4 vCPUs (Intel Xeon).", "r²SCAN+rVV10+SOC single point with band energies (24 atoms, 8 k-points, bands at 11 k-points): 34 s on 16 vCPUs (Intel Xeon).", "Together these used 44 vCPU-minutes."]}}